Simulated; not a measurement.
{"material": "amorphous SiO₂/largely crystalline HfO₂ with an oxide layer of 75% In and 25% Lu", "family": "dipole layers between amorphous silica and largely crystalline hafnia", "design": {"dopant": "In", "codopant": "Lu", "share": 25}, "added_cations_1e14_per_cm2": {"In": 5.44, "Lu": 1.81}, "method": "Learned potentials made this structure. NEP89 quenched the two films, and PET-MAD relaxed them, and then, with every mass set to 25 u, melted the middle of the stack at 5000 K, held it at 3200 K for 4.5 ps, cooled it to 1400 K in 9 ps and then to 100 K, and relaxed it. r²SCAN at 500 eV (PAW, Γ point, dipole correction) then relaxed it for up to 12 steps, towards 0.12 eV/Å. Atoms tagged 0 stayed where the potentials put them, and those tagged 2 moved as one body. The undoped stacks' and crystalline oxides' values were calculated beforehand in the DFT code, with the same PAW files. A threshold shift is the vacuum step of a blank, which is the same stack with a layer of HfO₂, less this stack's.", "check_against_measurements": "This method missed its check: for six elements, differences between mean shifts were 0.32 V off, where 0.25 was allowed and predicting no change gives 0.44. That supports a large change's direction, and not its size. The other quantities are unchecked. No measured shift was compared for In. No measured shift was compared for Lu.", "limits": "There is no silicon channel, gate metal or fixed charge, and the layer was put at the interface by hand. The potentials have no explicit long-range electrostatics. PET-MAD's energies favour large dipoles more than r²SCAN's do, so it probably exaggerates differences between layers. The slab's free faces can set its gap. The melt's height is fixed by an assumed volume for each oxide, which the added thickness mostly repeats.", "note": "This is one small glass. Its step scatters from glass to glass by 0.6 to 1.2 V, depending on the layer, so only the mean of many is a prediction. A state's shares are as the DFT code divides it among the atoms, and another division would give other shares.", "zero_of_the_shifts": "The blank only adds HfO₂ to HfO₂, which should shift nothing, yet its vacuum step lies 0.26 ± 0.05 V from that of the stack with no layer, for an unknown cause. So the zero of these shifts is unsure by about that much, and those from the blank were mostly more negative than the measured ones. This layer's mean shift is negative from the blank and positive from the stack with no layer, so the calculation doesn't show which way it moves a threshold.", "threshold_shift_of_all_cells_V": {"mean": -0.205, "standard_error": 0.072, "cells": 127, "mean_from_the_stack_with_no_layer": 0.057}, "r2SCAN": {"vacuum_step_hafnia_less_silica_eV": -2.807, "slab_gap_eV": 2.715, "highest_filled_state_shares": {"O": 0.93, "Si": 0.02, "Hf": 0.0, "In": 0.01, "Lu": 0.04}, "lowest_empty_state_shares": {"O": 0.52, "Si": 0.03, "Hf": 0.05, "In": 0.39, "Lu": 0.01}, "threshold_shift_V": 1.392, "largest_force_left_eV_per_angstrom": 0.073, "dopants": {"In": {"effective_coordination_number": 4.13, "oxygen_bond_angstrom": 2.091, "share_of_its_oxygens_on_Si": 0.52, "share_of_its_oxygens_on_Hf": 0.52}, "Lu": {"effective_coordination_number": 5.0, "oxygen_bond_angstrom": 2.194, "share_of_its_oxygens_on_Si": 0.45, "share_of_its_oxygens_on_Hf": 0.55}}, "Si_O_Si_bridges": 41, "oxygens_on_one_Si": 14, "O_O_bonds": 0}, "structure_from_the_learned_potentials": {"cell_angstrom": [10.5, 10.5, 29.0], "elements": "O O O O O Si Si O Si Si Si O Si Si O O O Si O Si Si O O Si Si Si O O O O O Si O O O O O O O O Si O O O Si O O O O O O O O Si O O O Si Si O Si Si Si O Si O Si O O O O O Hf O O O Hf O Hf O O O O O O O Hf O O O Hf Hf O O O O Hf O O O O O O Hf Hf O Hf O Hf O O Hf O O Hf Hf O O Hf O Hf O Hf O Hf O Hf O O Hf O Hf O O Hf O O O O O O O Hf Hf In O O In In In O O In O Lu O In O O O O O O Lu", "tags": "10101100000011110010110100110001001100111010000101011100101101001011011021122222121211221221222121211111111222211122211221121112221212122121121111111111111111111111", "positions_angstrom": [[10.395, 10.264, 9.847], [6.463, 9.793, 5.224], [8.269, 3.901, 18.016], [7.145, 3.904, 5.605], [5.169, 5.648, 12.239], [9.448, 0.836, 9.033], [5.062, 9.721, 6.062], [4.737, 3.018, 6.148], [2.286, 0.317, 6.141], [1.471, 7.931, 7.41], [6.609, 5.971, 8.497], [3.157, 4.156, 7.878], [0.682, 6.291, 13.627], [9.326, 4.881, 11.803], [1.335, 8.227, 9.015], [9.949, 3.506, 12.341], [5.326, 6.929, 8.122], [5.747, 4.28, 6.339], [10.211, 6.753, 14.831], [3.699, 2.698, 7.337], [1.406, 9.645, 9.788], [4.11, 0.852, 10.92], [3.79, 0.089, 5.505], [4.564, 5.037, 16.17], [8.681, 3.822, 6.172], [6.807, 9.943, 8.491], [2.5, 0.127, 9.093], [4.697, 9.073, 12.018], [4.597, 8.189, 5.952], [6.177, 4.528, 7.89], [0.676, 4.201, 8.516], [3.381, 1.413, 9.587], [8.748, 3.639, 7.792], [8.982, 10.395, 5.285], [0.173, 0.339, 14.195], [6.728, 5.902, 10.069], [1.889, 9.407, 6.853], [8.011, 6.479, 7.776], [9.735, 2.259, 9.727], [7.826, 0.608, 9.054], [2.169, 4.128, 9.228], [4.516, 2.015, 8.556], [5.069, 1.298, 14.393], [9.978, 0.842, 7.501], [9.97, 1.032, 5.885], [5.452, 10.163, 7.601], [8.366, 7.775, 5.462], [2.324, 2.594, 9.848], [2.732, 6.909, 7.158], [2.093, 9.489, 11.286], [0.962, 0.732, 5.277], [2.987, 0.281, 13.241], [5.788, 4.119, 15.846], [3.507, 10.152, 11.813], [9.45, 2.54, 5.525], [2.49, 1.681, 7.015], [6.865, 7.65, 11.984], [7.912, 9.303, 5.803], [6.302, 9.077, 11.489], [6.345, 9.178, 9.853], [9.066, 6.73, 6.516], [6.585, 6.062, 11.676], [4.341, 6.862, 6.813], [4.889, 5.607, 5.908], [3.607, 1.746, 14.008], [9.337, 5.275, 5.835], [9.731, 3.742, 9.068], [7.09, 10.261, 12.215], [0.046, 7.358, 6.847], [2.504, 5.074, 10.46], [9.272, 4.803, 10.184], [7.828, 9.237, 7.436], [9.571, 9.376, 22.236], [6.836, 6.169, 19.842], [2.065, 7.461, 17.68], [0.184, 0.626, 21.957], [6.903, 7.625, 23.327], [5.751, 2.375, 23.766], [4.312, 2.374, 22.247], [2.943, 9.367, 23.709], [9.16, 9.374, 20.155], [0.499, 5.876, 23.772], [3.706, 0.507, 18.336], [5.752, 5.879, 23.766], [3.358, 4.382, 17.125], [6.865, 2.231, 20.054], [6.904, 4.126, 23.332], [2.942, 5.87, 23.72], [4.047, 8.429, 18.965], [0.185, 4.124, 21.96], [9.568, 2.376, 22.239], [8.468, 7.525, 19.568], [2.906, 0.624, 21.761], [5.432, 4.124, 21.951], [2.943, 2.366, 23.725], [0.729, 9.089, 16.169], [9.57, 5.876, 22.235], [1.805, 9.4, 19.666], [0.5, 2.373, 23.776], [7.858, 2.232, 14.384], [3.9, 2.3, 20.124], [1.662, 5.52, 19.574], [6.343, 1.405, 16.965], [2.213, 0.974, 19.583], [0.354, 6.958, 16.674], [4.086, 6.022, 20.031], [7.092, 9.945, 17.049], [5.433, 7.622, 21.941], [4.314, 5.872, 22.246], [2.909, 7.612, 21.761], [8.19, 2.379, 23.704], [5.427, 7.057, 18.734], [1.216, 0.544, 17.758], [1.678, 2.89, 19.102], [1.652, 7.621, 23.346], [1.65, 4.121, 23.352], [8.159, 4.126, 21.747], [10.273, 2.442, 15.854], [3.268, 4.186, 19.3], [8.159, 0.63, 21.747], [6.9, 0.626, 23.33], [5.41, 3.901, 18.826], [8.344, 0.761, 19.707], [8.19, 9.376, 23.697], [10.218, 0.424, 16.287], [9.534, 2.381, 20.104], [5.406, 1.66, 18.737], [2.907, 4.113, 21.768], [0.5, 9.373, 23.774], [4.316, 9.372, 22.238], [8.385, 10.247, 15.54], [1.652, 0.622, 23.348], [6.513, 10.499, 19.071], [0.187, 7.626, 21.952], [7.279, 4.171, 19.707], [5.752, 9.376, 23.76], [8.191, 5.879, 23.699], [9.358, 5.735, 20.118], [8.161, 7.623, 21.745], [9.526, 7.397, 17.94], [6.073, 9.11, 15.491], [5.43, 0.626, 21.945], [2.488, 9.458, 17.403], [2.382, 7.42, 19.714], [7.467, 3.073, 16.209], [3.974, 5.802, 14.823], [10.336, 6.084, 12.26], [6.826, 0.377, 14.114], [1.586, 3.679, 15.779], [9.812, 2.156, 13.736], [3.462, 2.945, 12.968], [2.612, 1.978, 15.277], [1.577, 9.349, 14.107], [5.072, 6.437, 16.932], [3.262, 4.901, 12.445], [8.869, 0.386, 17.829], [4.649, 7.732, 15.071], [1.837, 7.441, 13.428], [0.529, 4.981, 17.028], [7.827, 5.218, 12.328], [7.02, 8.186, 18.222], [3.236, 9.132, 15.573], [1.493, 4.908, 14.004], [10.453, 4.202, 18.97]]}, "structure_after_r2SCAN": {"cell_angstrom": [10.5, 10.5, 29.0], "elements": "O O O O O Si Si O Si Si Si O Si Si O O O Si O Si Si O O Si Si Si O O O O O Si O O O O O O O O Si O O O Si O O O O O O O O Si O O O Si Si O Si Si Si O Si O Si O O O O O Hf O O O Hf O Hf O O O O O O O Hf O O O Hf Hf O O O O Hf O O O O O O Hf Hf O Hf O Hf O O Hf O O Hf Hf O O Hf O Hf O Hf O Hf O Hf O O Hf O Hf O O Hf O O O O O O O Hf Hf In O O In In In O O In O Lu O In O O O O O O Lu", "tags": "10101100000011110010110100110001001100111010000101011100101101001011011021122222121211221221222121211111111222211122211221121112221212122121121111111111111111111111", "positions_angstrom": [[10.385, 10.248, 9.845], [6.463, 9.793, 5.224], [8.122, 3.918, 17.852], [7.145, 3.904, 5.605], [5.127, 5.858, 12.298], [9.447, 0.827, 9.028], [5.062, 9.721, 6.062], [4.737, 3.018, 6.148], [2.286, 0.317, 6.141], [1.471, 7.931, 7.41], [6.609, 5.971, 8.497], [3.157, 4.156, 7.878], [0.562, 6.312, 13.482], [9.24, 4.894, 11.737], [1.336, 8.219, 9.014], [9.89, 3.555, 12.325], [5.326, 6.929, 8.122], [5.747, 4.28, 6.339], [10.058, 6.772, 14.662], [3.699, 2.698, 7.337], [1.396, 9.639, 9.772], [4.115, 0.846, 10.898], [3.79, 0.089, 5.505], [4.404, 5.051, 16.017], [8.681, 3.822, 6.172], [6.807, 9.943, 8.491], [2.48, 0.14, 9.098], [4.693, 9.109, 12.069], [4.597, 8.189, 5.952], [6.177, 4.528, 7.89], [0.676, 4.201, 8.516], [3.373, 1.423, 9.577], [8.748, 3.639, 7.792], [8.982, 10.395, 5.285], [0.037, 0.326, 14.03], [6.675, 5.936, 10.079], [1.889, 9.407, 6.853], [8.011, 6.479, 7.776], [9.751, 2.247, 9.724], [7.827, 0.598, 9.069], [2.171, 4.138, 9.217], [4.516, 2.015, 8.556], [4.88, 1.288, 14.482], [9.978, 0.842, 7.501], [9.97, 1.032, 5.885], [5.452, 10.163, 7.601], [8.366, 7.775, 5.462], [2.332, 2.612, 9.855], [2.732, 6.909, 7.158], [2.094, 9.462, 11.271], [0.962, 0.732, 5.277], [2.892, 0.338, 13.164], [5.64, 4.133, 15.72], [3.489, 10.169, 11.791], [9.45, 2.54, 5.525], [2.49, 1.681, 7.015], [6.901, 7.725, 11.976], [7.912, 9.303, 5.803], [6.292, 9.122, 11.46], [6.305, 9.174, 9.835], [9.066, 6.73, 6.516], [6.56, 6.15, 11.676], [4.341, 6.862, 6.813], [4.889, 5.607, 5.908], [3.463, 1.774, 13.974], [9.337, 5.275, 5.835], [9.731, 3.726, 9.054], [7.049, 10.356, 12.128], [0.046, 7.358, 6.847], [2.504, 5.112, 10.427], [9.176, 4.778, 10.13], [7.828, 9.237, 7.436], [9.369, 9.348, 22.061], [6.663, 6.15, 19.661], [1.93, 7.458, 17.496], [-0.018, 0.598, 21.782], [6.7, 7.597, 23.152], [5.549, 2.348, 23.591], [4.11, 2.346, 22.072], [2.741, 9.339, 23.534], [8.962, 9.341, 20.008], [0.297, 5.848, 23.597], [3.571, 0.493, 18.134], [5.55, 5.851, 23.591], [3.193, 4.398, 16.967], [6.693, 2.216, 19.872], [6.701, 4.098, 23.157], [2.74, 5.842, 23.545], [3.902, 8.426, 18.81], [-0.018, 4.096, 21.785], [9.366, 2.348, 22.064], [8.298, 7.501, 19.389], [2.704, 0.596, 21.586], [5.229, 4.096, 21.776], [2.74, 2.338, 23.55], [0.606, 9.087, 15.976], [9.368, 5.848, 22.06], [1.659, 9.398, 19.485], [0.297, 2.345, 23.601], [7.633, 2.328, 14.142], [3.732, 2.28, 19.946], [1.491, 5.518, 19.387], [6.31, 1.441, 16.83], [2.067, 0.962, 19.368], [0.218, 6.971, 16.501], [3.918, 6.011, 19.85], [6.965, 9.938, 16.873], [5.231, 7.594, 21.766], [4.112, 5.844, 22.071], [2.707, 7.584, 21.586], [7.988, 2.351, 23.529], [5.272, 7.052, 18.547], [1.091, 0.532, 17.571], [1.512, 2.884, 18.904], [1.449, 7.593, 23.171], [1.447, 4.093, 23.177], [7.957, 4.098, 21.572], [10.036, 2.428, 15.702], [3.102, 4.179, 19.106], [7.957, 0.602, 21.572], [6.698, 0.598, 23.155], [5.241, 3.894, 18.66], [8.158, 0.728, 19.528], [7.988, 9.348, 23.522], [10.076, 0.413, 16.126], [9.35, 2.354, 19.927], [5.251, 1.671, 18.535], [2.704, 4.085, 21.593], [0.298, 9.345, 23.598], [4.114, 9.344, 22.063], [8.222, 10.362, 15.357], [1.449, 0.594, 23.173], [6.33, 10.489, 18.882], [-0.015, 7.598, 21.777], [7.114, 4.157, 19.532], [5.549, 9.348, 23.585], [7.989, 5.852, 23.524], [9.165, 5.697, 19.957], [7.959, 7.596, 21.57], [9.425, 7.392, 17.808], [5.955, 9.088, 15.338], [5.227, 0.598, 21.77], [2.382, 9.448, 17.192], [2.225, 7.419, 19.521], [7.362, 3.12, 16.011], [3.798, 5.792, 14.675], [10.249, 6.122, 12.106], [6.628, 0.46, 13.994], [1.365, 3.679, 15.604], [9.58, 2.076, 13.559], [3.431, 3.004, 12.964], [2.389, 1.974, 15.18], [1.462, 9.359, 13.92], [4.913, 6.46, 16.747], [3.215, 4.979, 12.437], [8.771, 0.217, 17.705], [4.569, 7.715, 14.765], [1.74, 7.436, 13.306], [0.353, 4.989, 16.858], [7.762, 5.25, 12.312], [6.873, 8.175, 18.06], [3.13, 9.073, 15.385], [1.358, 4.935, 13.886], [10.285, 4.197, 18.794]]}, "run_times": ["melt and quench of 2 cells with the learned potential PET-MAD, 64 runs (164 atoms): 2,206 to 5,253 s each on 4 vCPUs (AMD EPYC, Intel Xeon).", "r²SCAN relaxation, 128 runs (164 atoms): 121 to 874 s each on 16 vCPUs (AMD EPYC, Intel Xeon).", "HSE06 single point, 4 runs (164 atoms): 380 to 559 s each on 16 vCPUs (AMD EPYC)."]}